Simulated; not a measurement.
{"formula": "CaPtO3", "space_group": "Pnma", "property": "effective masses", "method": {"name": "r²SCAN without spin–orbit coupling or phonons, as the bare bands' conductivity masses, averaged over each edge's carriers at 300 K", "program": "The DFT code and BoltzTraP2 26.3.1"}, "notes": ["A carrier's mass is the harmonic mean over directions.", "The distance to the next band is the least at one k-point, among the states within 0.1 eV of the edge.", "Spin–orbit coupling on its heavy atoms can change the masses markedly."], "caution": "Some of these results are doubtful; see the notes after them.", "structure": {"cell": {"a": 5.652, "b": 7.673, "c": 5.333}, "sites": [["Ca", "4c", 0.0703, 0.25, 0.4775], ["Pt", "4a", 0, 0, 0], ["O", "4c", 0.4575, 0.25, 0.6153], ["O", "8d", 0.1957, 0.5566, 0.6876]], "relaxed_in": "r²SCAN", "starting_structure": "a calculated one from the Open Quantum Materials Database"}, "values": {"electron_mass_mₑ": 2.5, "electron_masses_by_direction_mₑ": {"along c": 1.7, "along a": 1.9, "along b": 15}, "electron_density_of_states_mass_mₑ": 4.5, "effective_density_of_conduction_states_at_300_K_per_cm3": 2.4e+20, "conduction_bottom_at": "Γ", "distance_to_the_next_conduction_band_eV": 0.0, "hole_mass_mₑ": 2.5, "hole_masses_by_direction_mₑ": {"along b": 1.9, "along a": 2.8, "along c": 3.3}, "hole_density_of_states_mass_mₑ": 4.2, "effective_density_of_valence_states_at_300_K_per_cm3": 2.1e+20, "valence_top_at": "Γ", "distance_to_the_next_valence_band_eV": 0.0}, "ground_state": {"method": "r²SCAN", "program": "dft", "energy_above_hull_meV_per_atom": 52, "magnetic_order": "none"}, "notes_on_the_results": {"notes": ["The gap of these bands, 1.03 eV, is well under HSE06's with spin–orbit coupling, 2.06, so their edges may be other states than the real ones, or have other shapes.", "The remaining notes are on the crystal's structure and ground state.", "The crystal lies 52 meV per atom above another structure of this formula, a measured one (COD 9010961) in space group Cmcm.", "In our tests on compounds of Rh, Ir, Pd, Pt or Au with oxygen or a halogen, so narrow a gap in r²SCAN was typically 45 to 65% narrower than HSE06's, which may itself be too wide."], "on_the_method": {"known_error": "These bands' gap is far from HSE06's, which our tests don't cover, and a light band's mass can then be off by a factor of two or more."}}, "run_times": {"this_property": ["r²SCAN single point with band energies, 6 runs (20 atoms, 36 k-points): from 13 s (bands at 54 k-points) to 44 s (bands at 320 k-points) on 16 vCPUs (Intel Xeon), summing to 2.6 min.", "BoltzTraP2, band interpolation and Boltzmann transport (20 atoms, 8 bands, 649 irreducible k-points): 20 s on 4 vCPUs (Intel Xeon).", "Together these used 43 vCPU-minutes."]}}